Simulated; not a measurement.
{"material": "amorphous SiO₂/largely crystalline HfO₂ with an oxide layer of 50% Ga and 50% Nb", "family": "dipole layers between amorphous silica and largely crystalline hafnia", "design": {"dopant": "Ga", "codopant": "Nb", "share": 50}, "added_cations_1e14_per_cm2": {"Ga": 3.63, "Nb": 3.63}, "method": "Learned potentials made this structure. NEP89 quenched the two films, and PET-MAD relaxed them, and then, with every mass set to 25 u, melted the middle of the stack at 5000 K, held it at 3200 K for 4.5 ps, cooled it to 1400 K in 9 ps and then to 100 K, and relaxed it. r²SCAN at 500 eV (PAW, Γ point, dipole correction) then relaxed it for up to 12 steps, towards 0.12 eV/Å. Atoms tagged 0 stayed where the potentials put them, and those tagged 2 moved as one body. The undoped stacks' and crystalline oxides' values were calculated beforehand in the DFT code, with the same PAW files. A threshold shift is the vacuum step of a blank, which is the same stack with a layer of HfO₂, less this stack's.", "check_against_measurements": "This method missed its check: for six elements, differences between mean shifts were 0.32 V off, where 0.25 was allowed and predicting no change gives 0.44. That supports a large change's direction, and not its size. The other quantities are unchecked. No measured shift was compared for Ga. No measured shift was compared for Nb.", "limits": "There is no silicon channel, gate metal or fixed charge, and the layer was put at the interface by hand. The potentials have no explicit long-range electrostatics. PET-MAD's energies favour large dipoles more than r²SCAN's do, so it probably exaggerates differences between layers. The slab's free faces can set its gap. The melt's height is fixed by an assumed volume for each oxide, which the added thickness mostly repeats.", "note": "This is one small glass. Its step scatters from glass to glass by 0.6 to 1.2 V, depending on the layer, so only the mean of many is a prediction. A state's shares are as the DFT code divides it among the atoms, and another division would give other shares.", "zero_of_the_shifts": "The blank only adds HfO₂ to HfO₂, which should shift nothing, yet its vacuum step lies 0.26 ± 0.05 V from that of the stack with no layer, for an unknown cause. So the zero of these shifts is unsure by about that much, and those from the blank were mostly more negative than the measured ones. This layer's mean shift is negative from the blank and positive from the stack with no layer, so the calculation doesn't show which way it moves a threshold.", "threshold_shift_of_all_cells_V": {"mean": -0.053, "standard_error": 0.07, "cells": 127, "mean_from_the_stack_with_no_layer": 0.209}, "r2SCAN": {"vacuum_step_hafnia_less_silica_eV": -1.684, "slab_gap_eV": 2.918, "highest_filled_state_shares": {"Si": 0.0, "O": 0.94, "Hf": 0.06, "Ga": 0.0, "Nb": 0.0}, "lowest_empty_state_shares": {"Si": 0.0, "O": 0.3, "Hf": 0.05, "Ga": 0.0, "Nb": 0.65}, "threshold_shift_V": 0.833, "largest_force_left_eV_per_angstrom": 0.102, "dopants": {"Ga": {"effective_coordination_number": 3.96, "oxygen_bond_angstrom": 1.838, "share_of_its_oxygens_on_Si": 0.19, "share_of_its_oxygens_on_Hf": 0.62}, "Nb": {"effective_coordination_number": 5.04, "oxygen_bond_angstrom": 1.944, "share_of_its_oxygens_on_Si": 0.1, "share_of_its_oxygens_on_Hf": 0.81}}, "Si_O_Si_bridges": 44, "oxygens_on_one_Si": 8, "O_O_bonds": 0}, "structure_from_the_learned_potentials": {"cell_angstrom": [10.5, 10.5, 29.0], "elements": "Si O Si O O O O O O Si O O O O Si Si O Si O Si O O O O Si O Si Si O O Si O O Si Si Si O O O Si O Si O O O Si Si Si Si O O O O O O O O O O O Si Si O O Si O O Si O O O O O O O Hf Hf O O Hf O O O Hf O O Hf O Hf O O Hf O Hf O O Hf Hf O O Hf O O Hf O O O O Hf Hf Hf O O O O O Hf O Hf O O O O O O O O Hf Hf O O O Hf Hf Hf O O O O O O Hf Hf O O O O O Ga O Ga Nb O O Ga O O Ga Nb O O O O O Nb O Nb O", "tags": "000101000011010100011110011110011111011001010010000110010001110111100011112121111121212121212111112212112121222211122122222112111221221212221222111111111111111111111111", "positions_angstrom": [[9.522, 5.212, 6.304], [1.116, 10.161, 7.514], [8.882, 2.516, 6.297], [2.065, 8.581, 10.193], [2.77, 6.05, 5.471], [8.402, 3.022, 12.135], [8.828, 3.955, 5.52], [6.67, 3.954, 8.87], [2.35, 8.626, 5.589], [1.227, 9.735, 5.925], [1.356, 8.454, 12.69], [8.248, 5.658, 12.064], [7.623, 1.512, 6.03], [2.126, 6.247, 11.703], [9.323, 7.994, 6.243], [3.366, 4.471, 9.053], [2.025, 3.406, 5.209], [4.542, 7.228, 8.754], [2.175, 1.933, 7.26], [3.339, 9.567, 10.232], [8.427, 1.022, 10.469], [0.186, 1.25, 9.104], [2.573, 3.808, 12.54], [5.944, 7.46, 7.936], [6.15, 8.318, 6.556], [3.652, 9.98, 11.755], [7.985, 7.216, 11.662], [9.572, 7.882, 9.372], [2.884, 0.399, 9.369], [8.635, 5.38, 7.671], [1.447, 2.0, 5.802], [9.029, 8.192, 12.354], [6.179, 2.247, 10.774], [6.414, 0.462, 14.237], [9.094, 4.373, 11.583], [1.697, 4.676, 11.522], [1.71, 0.561, 5.081], [4.235, 3.151, 9.333], [4.522, 8.574, 9.703], [3.375, 7.465, 6.04], [9.518, 6.581, 5.461], [7.52, 1.794, 11.557], [7.717, 8.217, 6.136], [4.264, 5.797, 9.44], [3.365, 7.484, 7.665], [2.111, 4.739, 6.185], [1.374, 7.6, 11.243], [8.258, 4.146, 8.647], [6.875, 0.624, 7.196], [3.033, 4.495, 7.48], [9.944, 7.774, 7.75], [6.956, 0.948, 12.802], [0.152, 4.47, 11.961], [5.924, 9.937, 6.648], [8.842, 2.826, 7.895], [9.767, 9.435, 9.724], [4.935, 7.755, 5.584], [0.576, 4.932, 6.683], [10.242, 9.147, 5.555], [0.111, 7.074, 10.353], [9.255, 0.373, 9.24], [5.759, 2.682, 9.287], [5.98, 1.523, 8.188], [8.122, 7.394, 10.019], [6.169, 7.987, 13.861], [9.076, 4.317, 9.982], [8.522, 8.845, 19.689], [1.67, 0.915, 8.412], [10.326, 1.927, 5.925], [8.086, 10.448, 8.041], [2.029, 4.336, 9.96], [4.857, 5.05, 13.842], [5.284, 8.91, 19.512], [6.793, 0.653, 18.388], [1.466, 4.698, 23.914], [3.155, 7.193, 15.969], [8.471, 6.143, 22.384], [8.01, 8.869, 17.011], [3.484, 3.227, 15.361], [8.089, 2.924, 16.036], [4.72, 0.473, 14.377], [10.126, 10.151, 14.17], [6.714, 2.308, 21.908], [8.632, 7.104, 16.398], [1.46, 2.255, 23.851], [1.179, 8.877, 19.622], [3.215, 3.551, 23.49], [2.145, 0.752, 14.387], [6.716, 3.558, 23.494], [1.47, 6.364, 20.205], [4.969, 9.949, 23.911], [3.246, 7.995, 19.675], [10.213, 7.55, 21.893], [1.408, 0.114, 18.545], [6.999, 6.408, 18.224], [1.32, 1.266, 20.174], [3.128, 9.577, 13.623], [6.755, 7.63, 19.803], [6.719, 10.278, 22.097], [8.472, 9.955, 23.908], [4.989, 5.181, 18.196], [3.219, 5.022, 22.099], [4.865, 6.474, 20.002], [6.872, 2.285, 19.787], [10.216, 10.277, 22.087], [8.472, 6.31, 20.295], [3.214, 2.3, 21.903], [1.964, 1.21, 16.866], [4.969, 0.892, 22.388], [10.219, 8.804, 23.477], [1.467, 0.889, 22.376], [10.208, 2.304, 21.897], [8.479, 4.968, 16.712], [9.746, 6.65, 18.11], [8.224, 2.911, 18.078], [8.467, 2.262, 23.86], [4.969, 6.14, 22.387], [8.5, 1.096, 20.282], [3.22, 8.803, 23.481], [6.729, 7.556, 21.902], [3.223, 7.549, 21.898], [3.221, 10.274, 22.09], [4.963, 4.701, 23.919], [4.581, 1.169, 17.206], [5.13, 1.277, 20.227], [1.469, 7.507, 23.846], [4.902, 6.298, 16.46], [10.104, 2.466, 19.814], [8.528, 10.283, 18.269], [8.479, 7.512, 23.859], [6.718, 5.028, 22.105], [8.541, 3.735, 20.302], [8.467, 0.896, 22.382], [1.468, 6.135, 22.38], [10.186, 7.564, 19.817], [4.962, 2.258, 23.864], [6.38, 4.194, 19.242], [4.974, 7.508, 23.857], [8.468, 4.706, 23.915], [10.218, 5.022, 22.094], [3.265, 9.786, 18.628], [6.724, 8.805, 23.487], [10.214, 3.552, 23.486], [1.47, 9.949, 23.901], [6.51, 7.577, 12.324], [2.398, 8.91, 15.405], [10.079, 1.12, 18.341], [6.795, 9.397, 14.316], [1.742, 5.123, 18.838], [7.042, 1.34, 15.42], [4.958, 0.156, 18.77], [0.447, 0.516, 15.533], [4.54, 8.056, 14.144], [0.125, 9.804, 16.961], [3.089, 4.52, 14.08], [3.273, 4.295, 18.492], [9.864, 2.027, 15.642], [10.215, 8.4, 13.66], [8.367, 4.894, 18.721], [2.264, 5.826, 15.011], [2.772, 6.946, 18.002], [0.163, 4.192, 18.836], [9.972, 7.352, 15.088], [6.968, 6.92, 14.887], [6.117, 5.11, 15.129], [5.924, 3.976, 16.634], [3.546, 1.484, 15.761], [7.484, 4.053, 14.485]]}, "structure_after_r2SCAN": {"cell_angstrom": [10.5, 10.5, 29.0], "elements": "Si O Si O O O O O O Si O O O O Si Si O Si O Si O O O O Si O Si Si O O Si O O Si Si Si O O O Si O Si O O O Si Si Si Si O O O O O O O O O O O Si Si O O Si O O Si O O O O O O O Hf Hf O O Hf O O O Hf O O Hf O Hf O O Hf O Hf O O Hf Hf O O Hf O O Hf O O O O Hf Hf Hf O O O O O Hf O Hf O O O O O O O O Hf Hf O O O Hf Hf Hf O O O O O O Hf Hf O O O O O Ga O Ga Nb O O Ga O O Ga Nb O O O O O Nb O Nb O", "tags": "000101000011010100011110011110011111011001010010000110010001110111100011112121111121212121212111112212112121222211122122222112111221221212221222111111111111111111111111", "positions_angstrom": [[9.522, 5.212, 6.304], [1.116, 10.161, 7.514], [8.882, 2.516, 6.297], [2.101, 8.55, 10.165], [2.77, 6.05, 5.471], [8.395, 3.012, 12.111], [8.828, 3.955, 5.52], [6.67, 3.954, 8.87], [2.35, 8.626, 5.589], [1.227, 9.735, 5.925], [1.414, 8.443, 12.656], [8.287, 5.659, 12.062], [7.623, 1.512, 6.03], [2.128, 6.217, 11.7], [9.323, 7.994, 6.243], [3.362, 4.472, 9.05], [2.025, 3.406, 5.209], [4.542, 7.228, 8.754], [2.175, 1.933, 7.26], [3.356, 9.561, 10.211], [8.435, 1.036, 10.432], [0.191, 1.25, 9.098], [2.608, 3.776, 12.511], [5.944, 7.46, 7.936], [6.15, 8.318, 6.556], [3.682, 9.965, 11.734], [8.016, 7.209, 11.644], [9.586, 7.884, 9.366], [2.888, 0.393, 9.363], [8.635, 5.38, 7.671], [1.447, 2.0, 5.802], [9.039, 8.205, 12.344], [6.169, 2.243, 10.767], [6.494, 0.419, 14.183], [9.107, 4.359, 11.576], [1.706, 4.646, 11.516], [1.71, 0.561, 5.081], [4.231, 3.152, 9.327], [4.547, 8.578, 9.693], [3.375, 7.465, 6.04], [9.518, 6.581, 5.461], [7.524, 1.786, 11.519], [7.717, 8.217, 6.136], [4.252, 5.802, 9.447], [3.365, 7.484, 7.665], [2.111, 4.739, 6.185], [1.407, 7.577, 11.215], [8.258, 4.146, 8.647], [6.875, 0.624, 7.196], [3.033, 4.495, 7.48], [9.944, 7.774, 7.75], [6.996, 0.877, 12.731], [0.166, 4.426, 11.966], [5.924, 9.937, 6.648], [8.842, 2.826, 7.895], [9.774, 9.436, 9.725], [4.935, 7.755, 5.584], [0.576, 4.932, 6.683], [10.242, 9.147, 5.555], [0.13, 7.072, 10.341], [9.263, 0.37, 9.222], [5.754, 2.685, 9.28], [5.98, 1.523, 8.188], [8.141, 7.387, 10.008], [6.267, 7.955, 13.846], [9.085, 4.32, 9.976], [8.824, 8.849, 19.626], [1.67, 0.915, 8.412], [10.326, 1.927, 5.925], [8.086, 10.448, 8.041], [2.019, 4.323, 9.949], [5.017, 4.969, 13.716], [5.591, 8.914, 19.362], [7.071, 0.709, 18.266], [1.756, 4.717, 23.84], [3.386, 7.187, 15.878], [8.762, 6.162, 22.31], [8.151, 8.82, 17.017], [3.668, 3.205, 15.292], [8.165, 2.891, 16.033], [4.806, 0.415, 14.311], [10.239, 10.097, 14.186], [7.005, 2.326, 21.834], [8.782, 7.069, 16.374], [1.75, 2.274, 23.778], [1.458, 8.858, 19.564], [3.505, 3.569, 23.417], [2.244, 0.732, 14.337], [7.006, 3.576, 23.421], [1.747, 6.358, 20.126], [5.26, 9.968, 23.837], [3.556, 8.023, 19.606], [10.503, 7.569, 21.819], [1.652, 0.096, 18.523], [7.259, 6.402, 18.145], [1.598, 1.28, 20.113], [3.165, 9.557, 13.592], [7.049, 7.645, 19.716], [7.01, 10.296, 22.024], [8.762, 9.974, 23.835], [5.258, 5.18, 18.141], [3.51, 5.04, 22.025], [5.172, 6.49, 19.937], [7.158, 2.296, 19.726], [10.506, 10.295, 22.013], [8.752, 6.306, 20.219], [3.504, 2.319, 21.829], [2.129, 1.141, 16.799], [5.26, 0.911, 22.315], [10.509, 8.823, 23.403], [1.757, 0.908, 22.302], [10.498, 2.323, 21.823], [8.698, 4.925, 16.683], [9.985, 6.645, 18.031], [8.526, 2.902, 18.064], [8.758, 2.281, 23.786], [5.26, 6.159, 22.313], [8.773, 1.096, 20.212], [3.511, 8.822, 23.407], [7.02, 7.574, 21.828], [3.513, 7.568, 21.824], [3.511, 10.292, 22.016], [5.254, 4.72, 23.845], [4.78, 1.14, 17.093], [5.427, 1.266, 20.154], [1.759, 7.526, 23.772], [5.118, 6.206, 16.367], [10.368, 2.467, 19.749], [8.796, 10.272, 18.188], [8.769, 7.53, 23.785], [7.008, 5.047, 22.031], [8.812, 3.738, 20.27], [8.757, 0.915, 22.308], [1.758, 6.154, 22.306], [10.464, 7.554, 19.736], [5.252, 2.277, 23.79], [6.659, 4.2, 19.165], [5.264, 7.527, 23.783], [8.759, 4.724, 23.842], [10.508, 5.041, 22.021], [3.535, 9.843, 18.64], [7.014, 8.824, 23.413], [10.505, 3.57, 23.413], [1.76, 9.968, 23.828], [6.535, 7.564, 12.293], [2.508, 8.888, 15.398], [10.354, 1.116, 18.302], [6.893, 9.361, 14.306], [2.003, 5.104, 18.795], [7.114, 1.34, 15.329], [5.247, 0.182, 18.668], [0.563, 0.474, 15.534], [4.64, 8.013, 14.163], [0.241, 9.75, 16.971], [3.239, 4.488, 14.008], [3.537, 4.305, 18.437], [9.933, 1.938, 15.648], [10.272, 8.369, 13.611], [8.653, 4.883, 18.664], [2.47, 5.801, 14.983], [3.111, 6.987, 17.942], [0.402, 4.217, 18.778], [10.074, 7.288, 15.01], [7.098, 6.875, 14.822], [6.264, 5.052, 15.024], [6.172, 3.917, 16.571], [3.69, 1.456, 15.692], [7.697, 4.051, 14.453]]}, "run_times": ["melt and quench of 2 cells with the learned potential PET-MAD, 64 runs (168 atoms): 3,096 to 5,842 s each on 4 vCPUs (AMD EPYC, Intel Xeon).", "r²SCAN relaxation, 127 runs (168 atoms): 116 to 860 s each on 16 vCPUs (AMD EPYC, Intel Xeon).", "HSE06 single point, 4 runs (168 atoms): 423 to 811 s each on 16 vCPUs (AMD EPYC, Intel Xeon)."]}